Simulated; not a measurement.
{"material": "C2/c Ta₂O₅(110) on P6₃/mmc Ti(10-11), which rearranged", "what": "A dielectric film's permittivity, and the inverse capacitance of its ideal interface, calculated in r²SCAN+rVV10", "check_against_measurements": "The interface capacitance from this method failed its check against measurements, so it is only an ideal, abrupt interface's and shouldn't be taken for a real device's. On six measured capacitors it did worse than guessing, being about 60 m²/F too low for two of amorphous Al₂O₃, for which sapphire stood in, and from 7 too low to 9 too high for the others. The permittivities were far better than guessing, but also missed the bars that were set beforehand: the static one through a few crystals with soft modes, and the electronic one narrowly.", "cell": {"method": "Both lattices are from r²SCAN+rVV10 in VASP, and the electrode is strained to fit the film. This is the pair's smallest fit, whose faces needn't be those that would grow. The learned potential PET-MAD, with D3's dispersion, relaxed 32 placings and chose the endings and how the two lie. r²SCAN+rVV10 in our DFT code then relaxed the stack to 0.01 eV/Å, within any symmetry that it nearly had, and with the electrode's last 3 Å held where that potential left it. The DFT runs have no spin. It wasn't searched for unstable modes, and nothing tests whether the two would react.", "film": {"bulk_lattice_lengths_A": [12.798, 4.838, 5.511], "atoms": 140, "thickness_between_outer_atoms_A": 22.1, "plane_at_the_interface_before_relaxing": "4 O and 2 Ta"}, "electrode": {"bulk_lattice_lengths_A": [2.93, 2.93, 4.638], "atoms": 50, "thickness_between_outer_atoms_A": 10.5, "plane_at_the_interface_before_relaxing": "10 Ti", "strain_in_the_plane": "−0.5% and −4.9%"}, "shortest_distance_across": "1.93 Å, from the electrode's Ti to the film's O"}, "warnings": ["This is the B form of Ta₂O₅, which is made under pressure, and not the form of usual films.", "Some of these results are doubtful; see the notes after them."], "with_frozen_ions": {"method": "r²SCAN+rVV10, with electrons and then holes drawn in by a charged sheet over the film. The ions are frozen.", "program": "our DFT code", "no_value": "The gate changed the filling of the film's own levels by more than our limit, which is 2% of the added carriers, with both electrons and holes. That says nothing of a real stack's leakage, since this functional's gaps are too narrow and the levels may belong to the film's cut faces."}, "bulk_crystal": {"method": "The dielectric response of the film's bulk crystal in r²SCAN+rVV10, along the film's normal, at 0 K and in a fixed cell", "program": "our DFT code", "known_error": "Against measurements, the electronic value was 5% too high on average (41 crystals). The static one was a median of 5% off (43), but up to 60% too high where a mode is soft, and over three times too high in rutile.", "pressure_at_this_lattice_GPa": 0.1, "static_permittivity": 28.9, "electronic_permittivity": 5.05}, "structure": {"about": "As relaxed above. The first 140 atoms are the film's.", "cell_in_the_plane_A": [[-1.585, 6.655], [-11.022, 0.0]], "symbols": "O Ta O O O Ta O O Ta O O O Ta O O Ta O O O Ta O O Ta O O O Ta O O Ta O O O Ta O O Ta O O O Ta O O Ta O O O Ta O O Ta O O O Ta O O Ta O O O Ta O O Ta O O O Ta O O Ta O O O Ta O O Ta O O O Ta O O Ta O O O Ta O O Ta O O O Ta O O Ta O O O Ta O O Ta O O O Ta O O Ta O O O Ta O O Ta O O O Ta O O Ta O O O Ta O O Ta O O O Ta O Ti Ti Ti Ti Ti Ti Ti Ti Ti Ti Ti Ti Ti Ti Ti Ti Ti Ti Ti Ti Ti Ti Ti Ti Ti Ti Ti Ti Ti Ti Ti Ti Ti Ti Ti Ti Ti Ti Ti Ti Ti Ti Ti Ti Ti Ti Ti Ti Ti Ti", "positions_A": "-4.48 4.65 38.21; -4.96 6.43 37.59; -3.45 1.62 38.09; -5.91 2.05 37.16; -6.65 6.22 37.03; -4.26 3.14 36.99; -2.19 -0.08 36.22; -2.70 3.77 36.12; -0.54 0.83 35.70; -5.41 4.09 35.66; -4.25 1.67 35.28; -1.53 1.99 34.55; -1.46 4.14 34.62; -1.74 5.98 34.48; -4.56 6.37 33.58; -3.35 1.58 33.50; -3.24 3.68 33.48; -6.00 3.92 32.84; -4.91 1.56 32.54; -4.21 4.99 32.33; -2.16 1.78 31.96; -2.70 5.70 31.55; -6.12 2.51 31.28; -5.45 5.90 31.05; -4.32 3.54 30.79; -1.56 3.80 30.13; -1.46 5.92 30.03; -5.74 1.14 29.99; -3.00 1.48 29.09; -3.37 3.36 29.05; -3.26 5.47 28.94; -6.02 5.72 28.29; -4.90 3.35 28.03; -2.63 0.13 27.80; -2.14 3.55 27.51; -1.10 0.83 27.05; -6.13 4.26 26.77; -3.86 1.03 26.53; -4.33 5.32 26.28; -1.57 5.57 25.62; -5.39 1.03 25.51; -5.76 2.91 25.47; -3.02 3.24 24.58; -3.37 5.11 24.55; -1.68 0.58 24.43; -4.46 0.84 23.77; -4.91 5.11 23.53; -2.62 1.88 23.29; -2.16 5.32 22.99; -1.10 2.61 22.56; -6.12 6.02 22.27; -3.86 2.79 22.00; -2.76 0.43 21.80; -5.53 0.63 21.04; -5.38 2.78 20.99; -5.79 4.64 21.00; -3.16 5.00 20.04; -1.81 0.23 20.03; -1.72 2.42 19.98; -4.48 2.64 19.21; -3.36 0.23 19.06; -2.69 3.59 18.86; -0.65 0.54 18.56; -1.24 4.49 18.16; -4.42 1.07 17.60; -3.66 4.58 16.89; -2.74 2.28 17.29; -5.56 2.44 16.46; -5.56 5.06 16.71; -6.93 6.51 16.18; -9.99 4.64 38.21; -10.47 6.43 37.59; -8.96 1.62 38.09; -11.42 2.05 37.16; -12.16 6.22 37.03; -9.77 3.14 36.99; -7.70 -0.08 36.22; -8.21 3.77 36.12; -6.05 0.83 35.70; -10.92 4.09 35.66; -9.76 1.67 35.28; -7.04 1.99 34.55; -6.97 4.14 34.62; -7.25 5.98 34.48; -10.07 6.37 33.58; -8.86 1.58 33.50; -8.75 3.68 33.48; -11.51 3.92 32.84; -10.42 1.56 32.54; -9.72 4.99 32.33; -7.67 1.78 31.96; -8.21 5.70 31.55; -11.63 2.51 31.28; -10.96 5.90 31.05; -9.83 3.54 30.79; -7.07 3.80 30.13; -6.97 5.93 30.03; -11.25 1.14 29.99; -8.51 1.48 29.09; -8.88 3.36 29.05; -8.77 5.47 28.94; -11.53 5.72 28.29; -10.41 3.35 28.03; -8.15 0.13 27.80; -7.66 3.55 27.51; -6.62 0.83 27.05; -11.64 4.26 26.77; -9.37 1.03 26.53; -9.84 5.31 26.28; -7.09 5.57 25.62; -10.90 1.03 25.51; -11.26 2.90 25.47; -8.50 3.25 24.57; -8.88 5.12 24.55; -7.20 0.57 24.43; -9.94 0.84 23.77; -10.41 5.13 23.51; -8.14 1.89 23.29; -7.66 5.33 23.00; -6.60 2.55 22.54; -11.65 6.02 22.25; -9.35 2.84 22.03; -8.29 0.45 21.70; -11.01 0.70 21.13; -10.88 2.80 21.01; -11.30 4.66 20.96; -8.59 5.02 20.03; -7.27 0.23 19.99; -7.22 2.33 19.96; -9.96 2.67 19.26; -8.87 -0.07 18.81; -8.05 3.64 18.80; -6.23 0.54 18.37; -6.44 4.43 18.32; -10.10 1.17 17.66; -8.73 4.49 17.07; -8.30 2.15 17.43; -10.85 2.87 16.55; -10.59 5.02 17.40; -0.18 0.31 16.12; -10.46 3.17 6.00; -0.57 0.68 6.29; -9.70 1.50 8.10; -1.38 5.67 8.45; -0.50 1.05 10.48; -9.22 2.52 10.64; -12.26 5.96 12.68; -10.63 2.04 12.98; -9.05 2.74 15.46; -9.49 -0.19 15.23; -7.94 1.84 6.00; -10.65 6.01 6.29; -7.18 0.17 8.10; -9.88 4.34 8.45; -10.46 6.42 10.63; -6.53 1.25 10.64; -9.74 4.66 12.88; -7.97 0.97 13.37; -7.08 1.03 16.45; -8.22 5.29 15.22; -5.42 0.51 6.00; -8.13 4.67 6.29; -6.24 5.49 8.10; -7.36 3.01 8.45; -8.03 5.09 10.28; -5.57 6.60 10.85; -7.33 3.37 12.38; -7.44 6.12 12.67; -4.03 0.35 14.71; -6.40 3.22 14.84; -4.48 5.83 6.00; -5.61 3.34 6.29; -3.72 4.16 8.10; -4.84 1.68 8.45; -5.45 3.82 10.40; -3.15 5.22 10.78; -4.85 2.11 12.64; -4.87 4.84 13.21; -2.89 5.58 15.27; -3.77 2.99 15.52; -1.96 4.50 6.00; -3.09 2.01 6.29; -1.20 2.83 8.10; -2.32 0.35 8.45; -2.97 2.41 10.41; -11.62 3.90 10.86; -2.06 0.71 12.96; -2.46 3.46 13.08; -11.54 3.91 14.84; -1.58 1.62 15.83"}, "notes_on_the_results": {"warnings": ["The electrode's bonds have changed by 0.25 Å rms since it was joined, so it may no longer have the named structure.", "At the interface, 1 O of the film's atoms lost at least half of their bonds within it.", "The two sides' outermost atoms pass each other by 0.3 Å, so the interface isn't quite abrupt."]}, "run_times": ["structure search with the learned potential PET-MAD and D3 (190 atoms): 475 s on 16 vCPUs (Intel Xeon).", "r²SCAN+rVV10 relaxation of the stack in our DFT code (190 atoms): 2,542 s on 32 vCPUs (AMD EPYC).", "r²SCAN+rVV10 gating of the stack with frozen ions in our DFT code, 2 runs (190 atoms): 1,104 to 1,163 s each on 32 vCPUs (AMD EPYC).", "r²SCAN+rVV10 dielectric response of the bulk crystal in our DFT code (14 atoms): 169 s on 16 vCPUs (AMD EPYC)."]}